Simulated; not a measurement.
{"formula": "Na3Nd2PmTe6", "space_group": "C2/m", "property": "band gap", "method": {"name": "HSE06, without phonons or spin–orbit coupling, but for the values that name the coupling", "program": "our DFT code", "known_error": "In our tests on six semiconductors with 4f electrons in the core, HSE06's gap was narrower than the measured one, mostly an edge of absorption, by 0.35 eV on average and by up to 0.6."}, "notes": ["HSE06's band edges were sought on its k-mesh, at points where the ground state's bands lie at or near their edges, and where its own levels pointed to a narrower gap. So a place that symmetry doesn't fix is usually taken from those bands, and is only rough.", "Real 4f levels can lie within the gap, and absorb light below it.", "Coordinates of k are in the reciprocal axes of the conventional cell.", "The remaining notes are on the crystal's structure and ground state.", "Nd and Pm are calculated as trivalent, with their 4f electrons held in the core, so those moments and levels are left out. Their PAW files are pslibrary's, regenerated with an added f projector that was set by agreement with VASP.", "The ground state's values with spin–orbit coupling are our DFT code's without it, plus the changes that VASP finds in r²SCAN, since our DFT code can't add it with our PAW files that hold 4f electrons in the core."], "caution": "The crystal's structure or ground state is in some doubt; see the notes after the results.", "values": {"band_gap_eV": 1.71, "gap_type": "indirect", "valence_top_at": "Γ", "conduction_bottom_at": "zone-boundary point k = (0, 1, 0)", "least_direct_gap_eV": 2.27, "least_direct_gap_at": "near k = (0, 0.78, 0)", "band_gap_with_spin_orbit_eV": 1.42, "least_direct_gap_with_spin_orbit_eV": 2.14}, "structure": {"cell": {"a": 7.806, "b": 13.515, "c": 7.879, "beta": 109.28}, "sites": [["Na", "2a", 0, 0, 0], ["Na", "4g", 0, 0.3328, 0], ["Nd", "4h", 0, 0.1667, 0.5], ["Pm", "2d", 0, 0.5, 0.5], ["Te", "4i", 0.2492, 0, 0.7426], ["Te", "8j", 0.2468, 0.3341, 0.7427]], "relaxed_in": "r²SCAN+rVV10", "starting_structure": "a calculated one from the Alexandria database"}, "ground_state": {"method": "r²SCAN+rVV10", "program": "our DFT code", "energy_above_hull_meV_per_atom": 0, "band_gap_eV": 1.37, "band_gap_with_spin_orbit_eV": 1.08, "magnetic_order_without_4f_moments": "none"}, "notes_on_the_results": {"notes": ["The gap with spin–orbit coupling is HSE06's, less the 0.29 eV that the coupling takes from the gap in VASP's r²SCAN on this structure. That is only an estimate, and may be too wide, since VASP's band edges weren't searched for. The least direct gap with it is estimated in the same way. The coupling can't be added in our DFT code, since our PAW files with 4f electrons in the core are only scalar-relativistic.", "The remaining notes are on the crystal's structure and ground state.", "The ground state's band edges weren't searched for again with spin–orbit coupling, so its gap with that may be too wide."]}, "run_times": {"this_property": ["Our DFT code, HSE06 single point with band energies (12 atoms, 36 k-points, bands at 6 k-points): 6.2 min on 16 vCPUs (Intel Xeon)."]}}